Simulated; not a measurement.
{"series": "Permittivity and gap: rutile TiO₂ with 1 Mg for Ti and 1 O vacancy in 8 formula units, in the lowest arrangement found, as a (hkl) film clamped to the lattice of RuO₂", "what_changes": "the film's plane", "about": "These values are gathered from the members' own records, and the series may have further members that aren't given here. A pair of members is compared in the methods that have both. The methods disagree on it if two put it in opposite orders, each by more than any stated margin, and it's otherwise too close to tell if one is within that margin. Signs are counted likewise. A percentage is null where the mean size is within the margin. Agreement between methods doesn't show that they're right.", "quantities": [{"quantity": "1000 over the static permittivity normal to the film", "methods_and_checks": ["DFT in VASP at 0 K, in small ordered cells, from structures that the learned potential PET-MAD proposed. Each functional has its own relaxations. A ferroelectric cell's permittivity is that of one frozen domain. So a dopant or strain that makes it more polar can lower it here, and yet raise it at room temperature, by bringing the Curie point nearer. No such permittivity has a check against measurements. Of the checks against measurements that bear on such cells, r²SCAN+rVV10 passed 1 and missed 4, as the members' records say. It missed the check of changes with doping and alloying. A doped cell is one arrangement in one shape of cell, either of which can decide the sign of a change. Undoped rutile TiO₂ is much too soft here. Its permittivity in r²SCAN+rVV10 is about 270 along a and 440 along c, against a measured 90 and 167 at room temperature, and 115 and 251 at 4 K (Samara and Peercy). So it probably turns polar too readily with strain or dopants. In PBEsol even the stress-free crystal distorts, by its vibration at (½, ½, ¼), which the real one doesn't."], "members": [{"member": "(101)", "note": "By formal charges, its ions' shifts give a polarisation in µC/cm² of 14.4 in r²SCAN+rVV10, 15.4 in PBEsol and 15 in the LDA. Since the film keeps the shear of its dopants' order, lengths in its plane differ by up to 1.0% in r²SCAN+rVV10 from those of an unsheared film on that electrode, whose permittivity could differ by tens of percent. Its own record lists a doubt.", "r²SCAN+rVV10": 13.0, "PBEsol": 10.9, "LDA": 14.2}, {"member": "(110)", "note": "By formal charges, its ions' shifts give a polarisation in µC/cm² of 21.4 in r²SCAN+rVV10, 22.9 in PBEsol and 21.1 in the LDA. Since the film keeps the shear of its dopants' order, lengths in its plane differ by up to 1.3% in r²SCAN+rVV10 from those of an unsheared film on that electrode, whose permittivity could differ by tens of percent. Its own record lists a doubt.", "r²SCAN+rVV10": 10.3, "PBEsol": 9.9, "LDA": 12.2}], "agreement": {"margin": 0.4, "all methods": {"on_each_member's_sign": {"agree": 2, "disagree": 0}, "on_each_pair's_order": {"agree": 1, "disagree": 0}}, "PBEsol against r²SCAN+rVV10": {"on_each_member's_sign": {"agree": 2, "disagree": 0}, "on_each_pair's_order": {"agree": 1, "disagree": 0}, "mean_difference": -1.25, "mean_absolute_difference_as_percent_of_the_mean_size": 10.7, "mean_absolute_difference_in_changes_between_members_as_percent_of_their_mean_size": 63.0}, "LDA against r²SCAN+rVV10": {"on_each_member's_sign": {"agree": 2, "disagree": 0}, "on_each_pair's_order": {"agree": 1, "disagree": 0}, "mean_difference": 1.55, "mean_absolute_difference_as_percent_of_the_mean_size": 13.3, "mean_absolute_difference_in_changes_between_members_as_percent_of_their_mean_size": 25.9}}}, {"quantity": "1000 over the mean static permittivity", "methods_and_checks": ["DFT in VASP at 0 K, in small ordered cells, from structures that the learned potential PET-MAD proposed. Each functional has its own relaxations. A ferroelectric cell's permittivity is that of one frozen domain. So a dopant or strain that makes it more polar can lower it here, and yet raise it at room temperature, by bringing the Curie point nearer. No such permittivity has a check against measurements. Of the checks against measurements that bear on such cells, r²SCAN+rVV10 passed 1 and missed 4, as the members' records say. It missed the check of changes with doping and alloying. A doped cell is one arrangement in one shape of cell, either of which can decide the sign of a change. Undoped rutile TiO₂ is much too soft here. Its permittivity in r²SCAN+rVV10 is about 270 along a and 440 along c, against a measured 90 and 167 at room temperature, and 115 and 251 at 4 K (Samara and Peercy). So it probably turns polar too readily with strain or dopants. In PBEsol even the stress-free crystal distorts, by its vibration at (½, ½, ¼), which the real one doesn't."], "members": [{"member": "(101)", "note": "By formal charges, its ions' shifts give a polarisation in µC/cm² of 14.4 in r²SCAN+rVV10, 15.4 in PBEsol and 15 in the LDA. Since the film keeps the shear of its dopants' order, lengths in its plane differ by up to 1.0% in r²SCAN+rVV10 from those of an unsheared film on that electrode, whose permittivity could differ by tens of percent. Its own record lists a doubt.", "r²SCAN+rVV10": 14.6, "PBEsol": 12.8, "LDA": 15.8}, {"member": "(110)", "note": "By formal charges, its ions' shifts give a polarisation in µC/cm² of 21.4 in r²SCAN+rVV10, 22.9 in PBEsol and 21.1 in the LDA. Since the film keeps the shear of its dopants' order, lengths in its plane differ by up to 1.3% in r²SCAN+rVV10 from those of an unsheared film on that electrode, whose permittivity could differ by tens of percent. Its own record lists a doubt.", "r²SCAN+rVV10": 7.9, "PBEsol": 7.8, "LDA": 10.1}], "agreement": {"margin": 0.4, "all methods": {"on_each_member's_sign": {"agree": 2, "disagree": 0}, "on_each_pair's_order": {"agree": 1, "disagree": 0}}, "PBEsol against r²SCAN+rVV10": {"on_each_member's_sign": {"agree": 2, "disagree": 0}, "on_each_pair's_order": {"agree": 1, "disagree": 0}, "mean_difference": -0.95, "mean_absolute_difference_as_percent_of_the_mean_size": 8.4, "mean_absolute_difference_in_changes_between_members_as_percent_of_their_mean_size": 25.4}, "LDA against r²SCAN+rVV10": {"on_each_member's_sign": {"agree": 2, "disagree": 0}, "on_each_pair's_order": {"agree": 1, "disagree": 0}, "mean_difference": 1.7, "mean_absolute_difference_as_percent_of_the_mean_size": 15.1, "mean_absolute_difference_in_changes_between_members_as_percent_of_their_mean_size": 14.9}}}, {"quantity": "the permittivity between fields of ±1 MV/cm normal to the film", "methods_and_checks": ["DFT in VASP at 0 K, in small ordered cells, from structures that the learned potential PET-MAD proposed. Each functional has its own relaxations. Of the checks against measurements that bear on such cells, r²SCAN+rVV10 passed none and missed 1, as the members' records say. A doped cell is one arrangement in one shape of cell, either of which can decide the sign of a change."], "members": [{"member": "(101)", "note": "Since the film keeps the shear of its dopants' order, lengths in its plane differ by up to 1.0% in r²SCAN+rVV10 from those of an unsheared film on that electrode, whose permittivity could differ by tens of percent. Its own record lists a doubt.", "r²SCAN+rVV10": 76.2, "PBEsol": 89.8, "LDA": 69.6}, {"member": "(110)", "note": "Since the film keeps the shear of its dopants' order, lengths in its plane differ by up to 1.3% in r²SCAN+rVV10 from those of an unsheared film on that electrode, whose permittivity could differ by tens of percent. Its own record lists a doubt.", "r²SCAN+rVV10": 101.0, "PBEsol": 108.0, "LDA": 81.4}], "agreement": {"margin": 2.4, "all methods": {"on_each_member's_sign": {"agree": 2, "disagree": 0}, "on_each_pair's_order": {"agree": 1, "disagree": 0}}, "PBEsol against r²SCAN+rVV10": {"on_each_member's_sign": {"agree": 2, "disagree": 0}, "on_each_pair's_order": {"agree": 1, "disagree": 0}, "mean_difference": 10.3, "mean_absolute_difference_as_percent_of_the_mean_size": 11.6, "mean_absolute_difference_in_changes_between_members_as_percent_of_their_mean_size": 26.6}, "LDA against r²SCAN+rVV10": {"on_each_member's_sign": {"agree": 2, "disagree": 0}, "on_each_pair's_order": {"agree": 1, "disagree": 0}, "mean_difference": -13.1, "mean_absolute_difference_as_percent_of_the_mean_size": 14.8, "mean_absolute_difference_in_changes_between_members_as_percent_of_their_mean_size": 52.4}}}, {"quantity": "the gap, in eV", "methods_and_checks": ["DFT in VASP at 0 K, in small ordered cells, from structures that the learned potential PET-MAD proposed. Each functional has its own relaxations, but for the hybrids and any G₀W₀, which are on the r²SCAN+rVV10 structures. Of the checks against measurements that bear on such cells, HSE06 passed 1 and missed none, as the members' records say. A doped cell is one arrangement in one shape of cell, either of which can decide the sign of a change."], "members": [{"member": "(101)", "note": "Since the film keeps the shear of its dopants' order, lengths in its plane differ by up to 1.0% in r²SCAN+rVV10 from those of an unsheared film on that electrode, whose permittivity could differ by tens of percent. Its own record lists a doubt.", "r²SCAN+rVV10": 2.58, "PBEsol": 2.2, "LDA": 2.19, "HSE06": 3.78, "dielectric-dependent hybrid": 3.63}, {"member": "(110)", "note": "Since the film keeps the shear of its dopants' order, lengths in its plane differ by up to 1.3% in r²SCAN+rVV10 from those of an unsheared film on that electrode, whose permittivity could differ by tens of percent. Its own record lists a doubt.", "r²SCAN+rVV10": 2.52, "PBEsol": 2.17, "LDA": 2.15, "HSE06": 3.72, "dielectric-dependent hybrid": 3.57}], "agreement": {"margin": 0.02, "all methods": {"on_each_member's_sign": {"agree": 2, "disagree": 0}, "on_each_pair's_order": {"agree": 1, "disagree": 0}}, "PBEsol against r²SCAN+rVV10": {"on_each_member's_sign": {"agree": 2, "disagree": 0}, "on_each_pair's_order": {"agree": 1, "disagree": 0}, "mean_difference": -0.365, "mean_absolute_difference_as_percent_of_the_mean_size": 14.3, "mean_absolute_difference_in_changes_between_members_as_percent_of_their_mean_size": 50.0}, "LDA against r²SCAN+rVV10": {"on_each_member's_sign": {"agree": 2, "disagree": 0}, "on_each_pair's_order": {"agree": 1, "disagree": 0}, "mean_difference": -0.38, "mean_absolute_difference_as_percent_of_the_mean_size": 14.9, "mean_absolute_difference_in_changes_between_members_as_percent_of_their_mean_size": 33.3}, "HSE06 against r²SCAN+rVV10": {"on_each_member's_sign": {"agree": 2, "disagree": 0}, "on_each_pair's_order": {"agree": 1, "disagree": 0}, "mean_difference": 1.2, "mean_absolute_difference_as_percent_of_the_mean_size": 47.1, "mean_absolute_difference_in_changes_between_members_as_percent_of_their_mean_size": 0.0}, "dielectric-dependent hybrid against r²SCAN+rVV10": {"on_each_member's_sign": {"agree": 2, "disagree": 0}, "on_each_pair's_order": {"agree": 1, "disagree": 0}, "mean_difference": 1.05, "mean_absolute_difference_as_percent_of_the_mean_size": 41.2, "mean_absolute_difference_in_changes_between_members_as_percent_of_their_mean_size": 0.0}}}]}